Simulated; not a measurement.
{"material": "amorphous Si₃₃Al₂₈Mg₂₃B₁₆ oxynitride with 47% N", "nominal_atomic_percent": {"Al": 12.42, "B": 7.1, "Mg": 10.2, "N": 26.16, "O": 29.5, "Si": 14.63}, "how_its_cells_were_made": "The learned potential PET-MAD-S 1.6 cooled 6 melts of about 99 atoms (starting temperature 3700 to 4200 K) at 100 to 110 K/ps, with its pressure corrected to DFT's, to 45% of their starting temperature, and then to 300 K in a few ps. VASP, in r²SCAN+rVV10 without spin, then relaxed each glass's atoms and volume at 0 K. Springs kept the hot anions from pairing. So fast a quench leaves more disorder than a real glass has, and the composition may really crystallise or unmix.", "cell": "Number 2 of 6. One cell's values scatter about the glass's.", "atoms_in_the_cell": {"Al": 13, "B": 7, "Mg": 10, "N": 26, "O": 29, "Si": 14}, "structure": {"method": "A learned potential's quench, last relaxed in r²SCAN+rVV10 by our DFT code.", "cubic_cell_side_angstrom": 10.45, "positions_angstrom": {"Al": [[4.47, 10.23, 6.4], [9.08, 1.72, 5.66], [7.3, 0.09, 7.44], [7.78, 5.81, 8.08], [5.12, 0.04, 3.58], [4.3, 2.7, 6.37], [2.55, 5.06, 0.33], [2.86, 2.11, 1.72], [0.55, 8.76, 2.72], [2.57, 9.9, 0.02], [5.0, 4.37, 8.93], [1.59, 9.25, 5.61], [0.83, 7.35, 9.59]], "B": [[4.29, 2.14, 4.12], [2.32, 3.56, 8.45], [1.7, 0.06, 2.88], [6.57, 8.5, 5.61], [4.3, 4.67, 3.84], [8.54, 9.6, 1.31], [7.43, 9.9, 10.22]], "Mg": [[10.03, 4.75, 9.35], [1.63, 5.46, 4.11], [9.21, 8.78, 6.02], [5.81, 2.76, 1.82], [3.73, 8.29, 1.75], [7.91, 4.83, 2.44], [10.41, 2.59, 2.66], [4.17, 7.47, 4.87], [3.03, 8.34, 7.8], [3.94, 1.72, 8.95]], "N": [[1.21, 10.1, 7.2], [7.72, 8.29, 4.67], [1.93, 9.57, 1.72], [7.73, 8.64, 0.51], [8.04, 5.29, 4.36], [2.39, 1.38, 10.44], [9.25, 9.37, 2.51], [8.23, 0.36, 0.57], [7.79, 1.75, 6.92], [6.2, 9.67, 6.25], [3.18, 4.44, 9.11], [5.47, 2.91, 7.9], [0.85, 5.9, 0.35], [6.6, 10.15, 9.13], [3.98, 10.35, 8.17], [4.42, 1.14, 5.17], [6.01, 5.67, 8.24], [8.66, 6.73, 6.71], [0.27, 5.11, 5.58], [4.41, 1.63, 2.72], [10.05, 2.5, 0.61], [10.39, 4.61, 2.9], [2.63, 2.49, 7.47], [4.19, 3.5, 4.65], [6.05, 7.13, 5.86], [1.23, 9.84, 4.02]], "O": [[6.61, 6.19, 1.22], [1.02, 3.41, 9.06], [8.98, 6.47, 1.68], [0.87, 7.03, 2.87], [0.45, 6.3, 8.16], [8.48, 6.24, 9.67], [10.34, 8.86, 9.53], [0.53, 7.82, 5.98], [3.57, 5.81, 3.96], [8.94, 9.79, 7.63], [7.71, 2.97, 1.71], [4.37, 9.5, 0.22], [5.35, 4.11, 0.29], [4.99, 8.0, 8.49], [0.24, 2.01, 6.25], [8.96, 0.08, 4.96], [2.31, 8.29, 9.6], [6.85, 0.09, 3.29], [8.35, 4.15, 8.06], [4.57, 8.83, 3.41], [9.25, 2.88, 4.34], [7.5, 2.44, 9.65], [3.3, 8.96, 5.88], [3.87, 6.28, 0.99], [1.59, 1.46, 2.76], [5.27, 4.64, 2.75], [2.64, 3.82, 1.55], [0.24, 1.1, 8.8], [3.66, 6.62, 6.84]], "Si": [[5.17, 6.78, 7.37], [5.19, 5.4, 1.27], [0.85, 2.06, 10.06], [10.37, 6.38, 6.6], [9.57, 4.52, 4.47], [8.16, 9.74, 3.77], [7.67, 6.62, 5.26], [8.41, 2.07, 0.5], [5.06, 9.5, 9.15], [1.27, 1.39, 7.24], [7.92, 7.0, 0.54], [7.28, 2.84, 8.05], [0.11, 5.94, 1.89], [10.37, 9.93, 8.35]]}}, "density": {"method": "The volume that VASP's r²SCAN+rVV10 gave after the learned potential's quench.", "known_error": "It was 4% from the measured density (root mean square) in 45 oxide glasses and dense films.", "g_per_cm3": 2.75}, "thermal_conductivity": {"method": "Calculated by the harmonic theory of Allen and Feldman, in r²SCAN+rVV10 without spin, by our plane-wave PAW DFT code. That relaxed the cell's atoms again at its volume, to 0.003 eV/Å, and found its force constants by perturbation theory, at 500 eV and Γ. They were interpolated to 4×4×4 wavevectors, with the long-ranged forces of the Born charges. A mode's diffusivity sums its couplings to the others by the heat flux, and we gave that sum's delta function a Gaussian's standard deviation of 1.6 meV, which is four spacings of the lower half of the modes. The modes have Bose–Einstein statistics, and the structure is frozen at every temperature. Anharmonicity, the long free paths of sound waves, any electrons' heat and a film's interfaces are left out.", "known_error": "It usually reads low, and it failed its check on films. For about 55 bulk oxide glasses at room temperature, it gave a median 0.8 of the measured value, and 0.65 to 1.1 for eight in ten. About a quarter of those were measured as diffusivities, which we multiplied by our own heat capacities. For 19 oxide and nitride films the median was 0.8 too, but that range was 0.5 to 1.6, and it predicted the changes between one laboratory's films no better than assuming none. In–Zn and In–Ga–Zn oxides read 0.45 to 0.75, and no oxide of Hf or Zr could be checked. Other temperatures are nearly unchecked, and the cold values can be much lower still, as Si₃N₄'s was at 100 K.", "cautions": ["Some of these results are doubtful; see the notes after them."], "at_300_k_w_per_m_k": 1.14, "along_x_y_and_z_at_300_k_w_per_m_k": [1.15, 1.17, 1.11], "by_temperature_w_per_m_k": {"100 K": 0.479, "150 K": 0.73, "200 K": 0.913, "250 K": 1.04, "300 K": 1.14, "400 K": 1.27, "500 K": 1.34, "600 K": 1.39}, "notes_on_the_results": {"cautions": ["In this cell, halving or doubling the Gaussian changes the value at 100 K by 12%."]}}, "dielectric_response": {"method": "Perturbation theory in r²SCAN+rVV10 by our DFT code, on a shifted 2×2×2 mesh, with the ions' part from the harmonic modes at Γ. One soft mode can dominate that part in a cell.", "known_error": "These weren't themselves checked against measurements. In 356 oxide cells both constants were a median 2% above those of a method in VASP, whose static constant erred by about 25% against measured oxides. That one was 1.6 to 1.8 times too high for five of nine films with much La or Zr, and only 0.4 to 0.6 of the four highest measured constants, those of Nb₂O₅, SrTa₂O₆, LaLuO₃ and a bismuth borate.", "electronic_dielectric_constant": 3.19, "static_dielectric_constant": 7.42, "mean_born_charges_e": {"Al": 2.65, "B": 1.93, "Mg": 2.05, "N": -2.19, "O": -1.91, "Si": 3.12}}, "run_times": ["r²SCAN+rVV10 relaxation, perturbation theory with a field and Allen–Feldman sums in our DFT code (99 atoms): 380 s on 16 vCPUs (AMD EPYC)."]}